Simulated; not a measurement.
{"formula": "Hf2Zr3NbN6", "space_group": "C2/m", "property": "relaxed structure and formation energy", "method": {"name": "r²SCAN", "program": "dft", "known_error": "On compounds other than oxides and halides in our tests, it missed measured formation enthalpies by 0.06 eV per atom and volumes by 1.6% on average. Its competing phases and elements may have used any of our builds. Put on one zero, their energies agreed within 0.13 meV per atom in nine of ten, but about one magnetic run in fifty ended in another state."}, "notes": ["A learned potential took the relaxation's first steps, and DFT finished it. No distortion of lower symmetry was looked for, except any that an order of spins or orbitals brings, so the crystal may be unstable against one.", "The values with spin–orbit coupling rest on a further run, with no atom moved. All the others leave it out.", "The hull is built from a list of measured and predicted phases of these elements, in the same method. Most of those were relaxed by a learned potential and then loosely by DFT, which in a few left the potential's cell as it was.", "In our tests the cohesive energies of 22 transition metals missed by 0.4 eV per atom on average, and a compound carries its elements' errors in proportion.", "The states at the Fermi level are averaged over about 0.1 eV.", "A label such as Zr1 counts that element's sites, in the structure's order.", "The formation energy is relative to hcp Hf, ω-Zr (lower in r²SCAN than its usual form), bcc Nb and N₂ molecules.", "Our list of phases has no other structure of this formula, so none was compared."], "structure": {"cell": {"a": 5.57, "b": 9.637, "c": 5.537, "beta": 109.21}, "sites": [["Hf", "4g", 0, 0.1661, 0], ["Zr", "2c", 0, 0, 0.5], ["Zr", "4h", 0, 0.3393, 0.5], ["Nb", "2b", 0, 0.5, 0], ["N", "4i", 0.2381, 0, 0.2425], ["N", "8j", 0.2468, 0.1719, 0.7538]], "relaxed_in": "r²SCAN", "before_relaxation": {"source": "a calculated one from the Alexandria database", "space_group": "C2/m", "cell": {"a": 5.589, "b": 9.676, "c": 5.588, "beta": 109.36}, "sites": [["Hf", "4g", 0, 0.1663, 0], ["Zr", "2c", 0, 0, 0.5], ["Zr", "4h", 0, 0.3379, 0.5], ["Nb", "2b", 0, 0.5, 0], ["N", "4i", 0.2384, 0, 0.2406], ["N", "8j", 0.2485, 0.1711, 0.7573]]}}, "values": {"formation_energy_eV_per_atom": -1.801, "energy_above_hull_meV_per_atom": 60, "cohesive_energy_eV_per_atom": 7.21, "band_gap_eV": 0.0, "states_at_fermi_level_per_eV_per_atom": 0.31, "unenhanced_sommerfeld_coefficient_mJ_per_K2_per_mol_of_atoms": 0.73, "density_g_per_cm3": 9.56, "volume_Å3_per_atom": 11.69, "magnetic_order": "none", "formation_energy_with_spin_orbit_eV_per_atom": -1.799, "band_gap_with_spin_orbit_eV": 0.0, "states_at_fermi_level_with_spin_orbit_per_eV_per_atom": 0.31, "dimensions_of_bonding": 3, "is_polar": false, "nearest_neighbours_Å": {"Hf–N": 2.22, "Zr–N": 2.24, "Nb–N": 2.28}, "neighbours": {"Hf": "6 N (2 at 2.22, 2 at 2.23 and 2 at 2.24 Å), 6 Zr (2 at 3.20, 2 at 3.22 and 2 at 3.23 Å), 3 Hf (1 at 3.20 and 2 at 3.22 Å) and 3 Nb (2 at 3.21 and 1 at 3.22 Å) [HfN₆ octahedron]", "Zr1": "6 N (2 at 2.24 and 4 at 2.31 Å), 6 Zr (4 at 3.19 and 2 at 3.27 Å), 4 Hf at 3.20 Å and 2 Nb at 3.22 Å [ZrN₆ octahedron]", "Zr2": "6 N (4 at 2.28 and 2 at 2.30 Å), 6 Zr (1 at 3.10, 2 at 3.19 and 3 at 3.27 Å), 2 Nb at 3.17 Å and 4 Hf (2 at 3.22 and 2 at 3.23 Å) [ZrN₆ octahedron, angles 88 to 94°]", "Nb": "6 N (2 at 2.28 and 4 at 2.31 Å), 6 Zr (4 at 3.17 and 2 at 3.22 Å) and 6 Hf (4 at 3.21 and 2 at 3.22 Å) [NbN₆ octahedron]", "N1": "2 Hf at 2.22 Å, 3 Zr (1 at 2.24 and 2 at 2.28 Å) and 1 Nb at 2.28 Å", "N2": "2 Hf at 2.23 and 2.24 Å, 3 Zr (1 at 2.28, 1 at 2.30 and 1 at 2.31 Å) and 1 Nb at 2.31 Å"}, "lowest_mixture_of_other_formulas": [{"formula": "HfZrN2", "space_group": "P6_3/mmc", "share_of_atoms": 0.667, "formation_energy_eV_per_atom": -1.97, "structure_is_from": "Alexandria"}, {"formula": "ZrN", "space_group": "P6_3/mmc", "share_of_atoms": 0.167, "formation_energy_eV_per_atom": -1.953, "structure_is_from": "our own calculations"}, {"formula": "NbN", "space_group": "P-62m", "share_of_atoms": 0.167, "formation_energy_eV_per_atom": -1.338, "structure_is_by_analogy": true}], "energy_above_that_mixture_meV_per_atom": 60}, "notes_on_the_results": {"notes": ["Through its 6 N, Hf shares edges with 3 Hf, 6 Zr and 3 Nb, and corners with 6 Zr. Through its 6 N, each Zr shares edges with 4 Hf, 6 Zr and 2 Nb, and corners with 4 Hf and 2 Nb. Through its 6 N, Nb shares edges with 6 Hf and 6 Zr, and corners with 6 Zr.", "The ZrN in the mixture lies 16 meV per atom below a measured form, which is in space group Fm-3m (COD 1538058).", "No lower state came from starting with parallel or opposed spins."]}, "run_times": {"relaxation_and_ground_state": ["The learned potential PET-MAD, first guess at the structure, which DFT may not use (12 atoms): 12 s on 4 vCPUs (Intel Xeon).", "r²SCAN single point, 5 runs (12 atoms): from 15 s (4×4×4 k-mesh, spin-polarised) to 19 s (288 k-points, light settings) on 4 vCPUs (AMD EPYC), summing to 88 s.", "r²SCAN single point, 8 runs: from 11 s (12 atoms, 294 k-points, spin-polarised, light settings) to 30 s (24 atoms, 144 k-points, spin-polarised, light settings) on 16 vCPUs (AMD EPYC), summing to 2.2 min.", "r²SCAN relaxation, 2 runs (12 atoms): 14 s (600 k-points, 4 steps) and 15 s (288 k-points, 6 steps) on 16 vCPUs (AMD EPYC).", "r²SCAN single point with band energies (12 atoms, 288 k-points, bands at 452 k-points): 20 s on 16 vCPUs (AMD EPYC).", "r²SCAN single point with density of states (12 atoms, 135 k-points, 1,080-point k-mesh for the density of states): 13 s on 16 vCPUs (AMD EPYC).", "r²SCAN+SOC single point with density of states (12 atoms, 135 k-points, 1,080-point k-mesh for the density of states): 38 s on 16 vCPUs (AMD EPYC).", "Together these used 69 vCPU-minutes."]}}